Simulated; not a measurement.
{"formula": "InGa7Sb8", "space_group": "F-43m", "property": "Pockels effect", "method": {"name": "r²SCAN perturbation theory for χ⁽²⁾, the Raman tensors and the Born charges, and r²SCAN+rVV10 finite displacements for the vibrations at Γ, in a clamped cell at 0 K and at low optical frequency", "program": "The DFT code, with our own scripts for combining those by Veithen, Gonze and Ghosez's formula", "known_error": "The error of these figures isn't known, since our tests against measurement counted no such run."}, "notes": ["A direction in square brackets is a lattice vector's.", "The remaining notes are on the crystal's structure and ground state.", "With spin–orbit coupling a gap in r²SCAN+rVV10 is usually too narrow, so it needn't be nearer the real one than the gap without."], "caution": "Some of these results are doubtful; see the notes after them.", "values": {"largest_r_pm_per_V": null, "largest_n3r_pm_per_V": null, "largest_n3r_over_the_permittivity_along_the_field_pm_per_V": null}, "structure": {"cell": {"a": 12.317}, "sites": [["In", "4a", 0, 0, 0], ["Ga", "4b", 0.5, 0.5, 0.5], ["Ga", "24g", 0.0002, 0.25, 0.25], ["Sb", "16e", 0.375, 0.375, 0.375], ["Sb", "16e", 0.8707, 0.8707, 0.8707]], "relaxed_in": "r²SCAN+rVV10", "starting_structure": "an ordered model of a disordered alloy, made by putting other elements into a structure from the Materials Project or the Crystallography Open Database and relaxing it with the learned potential PET-OMat"}, "ground_state": {"method": "r²SCAN+rVV10", "program": "dft", "energy_above_hull_meV_per_atom": 10, "magnetic_order": "none"}, "notes_on_the_results": {"notes": ["This run failed a check, so its figures are only in these notes, as calculated, and aren't given as values. In r²SCAN+rVV10 the gap is only 0.26 eV, under our limit of 0.3 eV, below which a response of third order may be far off. In r²SCAN+rVV10 the least direct gap is only 0.26 eV, under our limit of 0.7 eV, below which a response of third order depends strongly on the gap, and may not be converged. In r²SCAN+rVV10 the least direct gap is only 0.26 eV, under our limit of 0.3 eV, below which the response to a field may not be converged.", "The electrons' response keeps r²SCAN's own gap, which is about 0.3 eV on its k-mesh, though a mesh can miss the band edges. The cell is clamped, as above its acoustic resonances, so the part that a piezoelectric strain adds is left out.", "r in pm/V, with its electrons' and its ions' parts in brackets, and x, y and z along a, b and c: r₄₁ = +5.68 (+7.63, −1.95), and symmetry gives the rest.", "The largest coefficient for any polarisation of the light and direction of the field is 6.56 pm/V, for light polarised along [111] and a field along [111]. The clamped permittivity along that field is 17.1.", "Of that coefficient, taken as positive, the electrons give +8.81 pm/V and the ions −2.25. The ions' largest part comes from the vibration at 221 cm⁻¹ (−2.18 pm/V, with its kinetic energy 64% on Ga and 36% on Sb).", "The electrons' refractive index n at low frequency is 3.984. A field E changes the refractive index n by −n³rE/2.", "The product n³r reaches 415 pm/V, for about the same light and field as r.", "The ratio of n³r to the clamped permittivity along the field reaches 24.2 pm/V, for about the same light and field as r.", "Spin–orbit coupling, which this response leaves out, closes the crystal's calculated gap, and if it closes the real one these values don't hold.", "The remaining notes are on the crystal's structure and ground state.", "In r²SCAN+rVV10, a gap as narrow as this crystal's is often half the real one, or less."]}, "run_times": {"this_property": ["r²SCAN DFPT Raman tensors and χ⁽²⁾ with their ground state (16 atoms, 3×3×3 k-mesh, 5×5×5 k-mesh for the density and further k-points of its own for the field's response): 58 min on 16 vCPUs (AMD EPYC).", "r²SCAN+rVV10 finite-difference Γ-point phonons with their ground state (16 atoms, 5×5×5 k-mesh): 2.7 min on 16 vCPUs (AMD EPYC).", "r²SCAN DFPT permittivity and Born charges with their ground state (16 atoms, 5×5×5 k-mesh, 7×7×7 k-mesh for the density and further k-points of its own for the field's response): 2.4 min on 16 vCPUs (AMD EPYC).", "Together these used 17 vCPU-hours."]}}